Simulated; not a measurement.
{"formula": "CoTa2O6", "space_group": "P4_2/mnm", "property": "relaxed structure and ground state", "method": {"name": "PBE+D3", "program": "dft", "in_general": "The crystal is relaxed with density functional theory in a plane-wave PAW code, using PBE+D3, with spin. That is PBE, a GGA functional, with the D3(BJ) correction for dispersion forces. DFT starts from a learned potential's guess (PET-MAD or PET-OMat) where that lies near the starting structure, and from the starting structure too where the guess goes far. A few collinear magnetic orders are tried wherever a moment survives, and the relaxation keeps the starting symmetry unless such an order lowers it. All this is at 0 K, for perfectly ordered crystals, without zero-point energy, spin–orbit coupling or a Hubbard U."}, "caution": "Some of these results are doubtful; see the notes after them.", "values": {"volume_Å3_per_atom": 11.62, "density_g_per_cm3": 8.2, "formation_energy_eV_per_atom": -2.377, "band_gap_eV": 0.61, "least_direct_gap_eV": 0.61, "magnetic_order": "antiferromagnetic", "net_spin_moment_μB_per_formula_unit": 0.0, "largest_atomic_spin_moment_μB": 2.48}, "structure": {"cell": {"a": 4.781, "c": 9.151}, "sites": [["Co", "2a", 0, 0, 0], ["Ta", "4e", 0, 0, 0.3306], ["O", "4f", 0.3105, 0.3105, 0], ["O", "8j", 0.2944, 0.2944, 0.3236]], "relaxed_in": "PBE+D3", "starting_structure": "a measured one from the Crystallography Open Database", "before_relaxation": {"space_group": "P4_2/mnm", "cell": {"a": 4.736, "c": 9.171}, "sites": [["Co", "2a", 0, 0, 0], ["Ta", "4e", 0, 0, 0.3304], ["O", "4f", 0.3109, 0.3109, 0], ["O", "8j", 0.2967, 0.2967, 0.3255]]}}, "measured": ["Measured at an unlisted temperature: a = 4.736 Å and c = 9.171 Å (Reimers et al., Journal of Solid State Chemistry 83, 20, 1989; COD 1530640). The relaxed volume is 1.7% larger. In the measured cell, the relaxed fractional coordinates put every atom within 0.03 Å of its measured place."], "notes_on_the_results": {"notes": ["Relaxed CoTa₂O₆: space group P4_2/mnm, 18 atoms in the primitive cell, 11.62 Å³ per atom, 8.20 g/cm³", "Neighbours: Co has 6 O (2 at 2.10 and 4 at 2.13 Å) [CoO₆ octahedron, angles 81 to 99°]. Ta has 6 O (2 at 1.98, 2 at 1.99 and 2 at 2.01 Å) [TaO₆ octahedron, angles 79 to 96°]. O1 has 2 Ta at 2.01 Å and 1 Co at 2.10 Å. O2 has 2 Ta at 1.98 and 1.99 Å and 1 Co at 2.13 Å. The shortest Co–Ta distance is 3.02 Å and Ta–Ta 3.10 Å.", "Formation energy: −2.377 eV per atom, from ferromagnetic hcp Co (space group P6_3/mmc), bcc Ta (space group Im-3m) and O₂ molecules.", "D3's coefficients for Co aren't steady in this crystal. As its lengths go from 85% to 102%, their change moves D3's energy by 12.1 meV per atom, by the program s-dftd3. In our tests of HSE06+D3, crystals in which it moved by over 8 meV per atom typically came out 2% larger in volume than in r²SCAN+rVV10, and others 3% smaller. So this cell and its energy may be false.", "Magnetism: antiferromagnetic, with no net moment. Spins are opposed in half of the Co–Co pairs at 4.78 Å and in half at 5.69 Å. The spins form (100) layers 2.4 Å apart, two up and two down. The moments within atomic spheres, whose radii are about 0.4 of each atom's shortest bond and so grow with it, are Co ±2.48, O1 ±0.03, O2 ±0.04 μB.", "This is the lowest state found from six collinear starts. On the structure relaxed from parallel spins, rougher runs with fewer k-points give the states these energies in meV per Co, by the share of Co–Co pairs that are opposed: this order (half at 4.78 Å and half at 5.69 Å), −7.6; parallel, 0; all at 4.78 Å and half at 5.69 Å, +0.4; none at 4.78 Å and half at 5.69 Å, +1.5. With the full k-points, and relaxed only where that promised a gain, this state lies 7.6 meV per Co below parallel spins. This order promised next to none, so its structure is the one to which the parallel start relaxed. The list leaves out further states, from +3.1 up.", "Band gap (PBE+D3): 0.61 eV, direct. That is in the zone of the magnetic cell, which is twice as large as the crystal's primitive cell and folds its bands."], "on_the_method": {"caveats": ["D3's coefficients for Co aren't steady in this crystal. As its lengths go from 85% to 102%, their change moves D3's energy by 12.1 meV per atom, by the program s-dftd3. In our tests of HSE06+D3, crystals in which it moved by over 8 meV per atom typically came out 2% larger in volume than in r²SCAN+rVV10, and others 3% smaller. So this cell and its energy may be false.", "D3's coefficients change steeply with this crystal's size, which may have given it a false cell, energy, modulus or magnetic order."]}}, "run_times": {"this_calculation": ["PBE+D3 single point, 9 runs: from 5 s (18 atoms, 64 k-points, light settings) to 29 s (18 atoms, 256 k-points, spin-polarised) on 4 vCPUs (AMD EPYC), summing to 2.1 min.", "PBE+D3 single point, 2 runs (36 atoms, 96 k-points, spin-polarised): 26 to 27 s each on 16 vCPUs (AMD EPYC).", "PBE+D3 relaxation (18 atoms, 100 k-points, spin-polarised, 9 steps): 21 s on 16 vCPUs (AMD EPYC).", "PBE+D3 single point with band energies, 2 runs (36 atoms, 96 k-points, spin-polarised): 58 s (bands at 11 k-points) and 1.9 min (bands at 62 k-points) on 16 vCPUs (AMD EPYC).", "s-dftd3, D3 dispersion energies at several volumes (18 atoms): 1 s on 4 vCPUs (AMD EPYC).", "Together these used 75 vCPU-minutes."]}}